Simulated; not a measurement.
{"formula": "Mg3MnRh4", "space_group": "Pmmm", "property": "magnetic ground state among collinear orders", "method": {"name": "r²SCAN", "program": "dft", "known_error": "On metals of V to Ni other than oxides and halides in our tests, it told rightly whether a magnet has a net moment or is an antiferromagnet in 82 of 96, made strong magnets' net moments 14% too large on average, and gave moments to 13 of 22 that have no magnetic order. Its competing phases and elements may have used one too. Put on one zero, their energies agreed within 0.13 meV per atom in nine of ten, but about one magnetic run in fifty ended in another state."}, "notes": ["The moments are spins alone, and a site's is that within a sphere whose radius is about 0.4 of its atom's shortest bond.", "A label such as Rh1 counts that element's sites, in the structure's order.", "Plain r²SCAN's moments in the antiferromagnetic metals that we tested were about right where the measured ones are large, but 1 to 2 μB too high where those are about 2 μB or less. Plain r²SCAN also gives moments, small or large, to many metals that have no magnetic order."], "caution": "Some of these results are doubtful; see the notes after them.", "structure": {"cell": {"a": 3.071, "b": 4.341, "c": 8.68}, "sites": [["Mg", "1a", 0, 0, 0], ["Mg", "2r", 0, 0.5, 0.2504], ["Mn", "1c", 0, 0, 0.5], ["Rh", "1f", 0.5, 0.5, 0], ["Rh", "1h", 0.5, 0.5, 0.5], ["Rh", "2s", 0.5, 0, 0.2585]], "relaxed_in": "r²SCAN", "starting_structure": "a calculated one from the Alexandria database"}, "values": {"magnetic_order": "antiferromagnetic", "kind_of_order_is_decided_in_this_method": true, "net_moment_μB_per_formula_unit": 0.0, "site_moments_μB": {"Mn": [3.75, -3.75], "Rh1": [0.05, -0.05, 0.0], "Rh2": [0.21, -0.21, 0.0], "Rh3": [0.11, -0.11, 0.0]}, "list_of_orders": [{"order": "the ground state's order (spins opposed in half of the Mn–Mn pairs at 3.08 Å, none at 4.33 Å and none at 8.68 Å)", "energy_meV_per_magnetic_atom": -6.1}, {"order": "spins opposed in none of the Mn–Mn pairs at 3.08 Å, none at 4.33 Å and half at 8.68 Å", "energy_meV_per_magnetic_atom": -3.9}, {"order": "spins opposed in half of the Mn–Mn pairs at 3.08 Å, none at 4.33 Å and half at 8.68 Å", "energy_meV_per_magnetic_atom": -0.7}, {"order": "parallel spins", "energy_meV_per_magnetic_atom": 0}, {"order": "spins opposed in all of the Mn–Mn pairs at 3.08 Å, all at 4.33 Å and all at 8.68 Å", "energy_meV_per_magnetic_atom": 6.0}]}, "ground_state": {"method": "r²SCAN", "program": "dft", "energy_above_hull_meV_per_atom": 2}, "notes_on_the_results": {"notes": ["By their coarse meshes of k-points, the list's energies can be several meV off.", "Spins are opposed in half of the Mn–Mn pairs at 3.07 Å and in none at 4.34 Å. The spins form (100) layers 3.1 Å apart, two up and two down.", "This is the lowest state found from 13 collinear starts. The list's distances and energies, per Mn, are from rougher runs with fewer k-points, on the structure relaxed from parallel spins. With the two compared states relaxed and with the full k-points, this state lies 10.8 meV per Mn below parallel spins. The list leaves out further states, from +1.0 up.", "By our own fit to the orders' energies, the couplings compete. So a non-collinear order, which this search leaves out, is likely to be lower."]}}